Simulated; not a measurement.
{"formula": "SnGeMoO6", "space_group": "P4_2nm", "property": "electronic permittivity and Born charges", "method": {"name": "HSE06 perturbation theory, with the ions held, on the structure from r²SCAN, in its magnetic order and averaged over that order's domains", "program": "dft", "known_error": "In our tests of HSE06 on 15 magnetic insulators, beside four in which it gave no value or didn't finish, the electronic permittivity was typically 6% from the measured one, and no crystal's mean error was much over 10%, except in two compounds of Eu, whose values were 20 and 51% too high, but no tested crystal had a moment on a 4d or 5d metal."}, "notes": ["The indices and the reflectance, at normal incidence, hold well below the gap and above the vibrations, and the polarisability is by Clausius and Mossotti's relation. A single permittivity is a mean over directions, and the single index and the reflectance follow from the mean electronic permittivity. The principal indices are listed lowest first, and the birefringence is their spread.", "Tensors have x along a and y in the plane of a and b, and a Born tensor is that of the atom at its site's listed position, with a row for each direction of the field. An element's sites are numbered in the structure's order.", "The structure's stability wasn't tested in HSE06.", "The values leave out spin–orbit coupling.", "The remaining notes are on the crystal's structure and ground state.", "r²SCAN can choose the wrong magnetic order, or give one to a crystal that really has none."], "caution": "Some of these results are doubtful; see the notes after them.", "values": {"electronic_permittivity": 4.77, "refractive_index": 2.18, "principal_refractive_indices": [2.137, 2.137, 2.275], "birefringence": 0.138, "reflectance_below_the_gap": 0.138, "electronic_polarisability_Å3_per_formula_unit": 13.1, "electronic_permittivity_tensor": [[4.57, 0, 0], [0, 4.57, 0], [0, 0, 5.17]], "born_charges_e": [{"site": "Sn", "mean": 4.46, "tensor": [[4.36, -0.38, 0], [-0.38, 4.36, 0], [0, 0, 4.64]]}, {"site": "Ge", "mean": 4.61, "tensor": [[4.54, -0.49, 0], [-0.49, 4.54, 0], [0, 0, 4.76]]}, {"site": "Mo", "mean": 5.08, "tensor": [[4.87, -1.07, 0], [-1.07, 4.87, 0], [0, 0, 5.51]]}, {"site": "O1", "mean": -2.29, "tensor": [[-2.04, -0.7, 0.26], [-0.7, -2.04, 0.26], [0.38, 0.38, -2.79]]}, {"site": "O2", "mean": -2.48, "tensor": [[-2.7, -1.34, 0.08], [-1.34, -2.7, 0.08], [0.11, 0.11, -2.03]]}, {"site": "O3", "mean": -2.31, "tensor": [[-2.15, -0.85, -0.41], [-0.85, -2.15, -0.41], [-0.41, -0.41, -2.64]]}]}, "structure": {"cell": {"a": 4.611, "c": 9.27}, "sites": [["Sn", "2a", 0, 0, 0], ["Ge", "2a", 0, 0, 0.3343], ["Mo", "2a", 0, 0, 0.6681], ["O", "4c", 0.1869, 0.1869, 0.4921], ["O", "4c", 0.1931, 0.1931, 0.177], ["O", "4c", 0.2079, 0.2079, 0.832]], "relaxed_in": "r²SCAN", "starting_structure": "a calculated one from the Alexandria database"}, "ground_state": {"method": "r²SCAN", "program": "dft", "energy_above_hull_meV_per_atom": 84, "magnetic_order": "antiferromagnetic"}, "notes_on_the_results": {"notes": ["Where the gap without exact exchange is narrow or closed, as it is here, HSE06's electronic permittivity can be far off.", "The remaining notes are on the crystal's structure and ground state.", "In its magnetic order, a distortion strains the crystal by up to 0.6% and shifts atoms by up to 0.02 Å, which is averaged out in the structure that is given.", "Without a U, the gap in r²SCAN of a compound with moments on an open d shell can be several times too narrow."]}, "run_times": {"this_property": ["HSE06 single point (36 atoms, 24 k-points, spin-polarised): 81 s on 16 vCPUs (AMD EPYC).", "HSE06 DFPT permittivity and Born charges with their ground state (36 atoms, 24 k-points, further k-points of its own for the field's response, spin-polarised): 11 min on 32 vCPUs (AMD EPYC).", "Together these used 6.3 vCPU-hours."]}}